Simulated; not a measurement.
{"formula": "Rb3Hg4F12", "space_group": "Im-3", "property": "Bader charges", "method": {"name": "r²SCAN, with Bader's analysis of the density", "program": "our DFT code", "known_error": "In our tests on over 100 crystals, our DFT code's and VASP's mean charges of an element differed by 0.01 e in the median, and by about 0.3 e at most, in perchlorates, where our DFT code's match a calculation with all the electrons."}, "notes": ["A Bader charge is not an oxidation state: in a salt it's usually smaller, and in an alloy it also counts how the atoms share the space.", "Our own script averages the atoms' charges, and gives any maximum of the density on a bond between two like atoms of a non-metal or metalloid to those atoms.", "Electrons between the atoms, as in an electride, count as an atom's unless the density has a maximum there.", "The values leave out spin–orbit coupling."], "caution": "The crystal's structure or ground state is in some doubt; see the notes after the results.", "values": {"mean_charges_e": {"Rb": 0.92, "Hg": 1.41, "F": -0.7}, "mean_basin_volumes_Å3": {"Rb": 25.3, "Hg": 17.4, "F": 15.5}}, "structure": {"cell": {"a": 8.934}, "sites": [["Rb", "6b", 0, 0.5, 0.5], ["Hg", "8c", 0.25, 0.25, 0.25], ["F", "24g", 0, 0.2507, 0.2758]], "relaxed_in": "r²SCAN", "starting_structure": "a calculated one from the Alexandria database"}, "ground_state": {"method": "r²SCAN", "program": "our DFT code", "energy_above_hull_meV_per_atom": 2, "magnetic_order": "none"}, "notes_on_the_results": {"notes": ["The basins leave out 7% of the cell, where the density is under 0.001 electrons per bohr³.", "The remaining notes are on the crystal's structure and ground state.", "By the formula's charges, there are holes on its Hg or its anions, which r²SCAN may spread too far. So the real crystal may have moments or a gap, as most other salts with such holes do in our calculations."]}, "run_times": {"this_property": ["Our DFT code, r²SCAN single point with Bader charges (19 atoms, 256 k-points): 28 s on 4 vCPUs (Intel Xeon)."]}}